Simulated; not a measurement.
{"formula": "Li2BaMg(PO4)2", "space_group": "P-3", "property": "spin–orbit splittings at the band edges", "method": {"name": "r²SCAN with spin–orbit coupling", "program": "dft", "known_error": "In our tests on 11 semiconductors with no atom heavier than tellurium, r²SCAN's split-off energies were typically 5% under the measured ones (in Carrier and Wei, arXiv:cond-mat/0403409), while its gaps are usually too narrow, and its spin splittings have had only one test against measurement (Sakano et al., arXiv:1205.3005)."}, "notes": ["The bands, and so the gap, were made self-consistent with spin–orbit coupling, with no atom moved.", "The crystal has an inversion, which with time reversal keeps every level twofold, so no band's spins are split.", "The remaining notes are on the crystal's structure and ground state.", "The gap in r²SCAN is typically 20 to 30% too narrow, by our tests."], "structure": {"cell": {"a": 5.04, "c": 7.069}, "sites": [["Li", "2d", "1/3", "2/3", 0.2608], ["Ba", "1a", 0, 0, 0], ["Mg", "1b", 0, 0, 0.5], ["P", "2d", "1/3", "2/3", 0.7495], ["O", "2d", "1/3", "2/3", 0.9671], ["O", "6g", 0.0615, 0.3599, 0.6795]], "relaxed_in": "r²SCAN", "starting_structure": "a calculated one from the Materials Project"}, "values": {"r²SCAN_gap_without_the_coupling_eV": 6.81, "r²SCAN_gap_with_the_coupling_eV": 6.79, "valence_top_at": "A", "conduction_bottom_at": "Γ", "valence_spin_splitting_meV": 0, "valence_spin_splitting_coefficient_α_eV_Å": 0, "conduction_spin_splitting_meV": 0, "conduction_spin_splitting_coefficient_α_eV_Å": 0}, "ground_state": {"method": "r²SCAN", "program": "dft", "energy_above_hull_meV_per_atom": 0, "magnetic_order": "none"}, "notes_on_the_results": {"notes": ["Without the coupling, neither edge is a threefold level that lies clear of the other bands, so no split-off energy is given."]}, "run_times": {"this_property": ["r²SCAN+SOC single point with band energies (14 atoms, 72 k-points, with a search for the band edges over many further k-points): 11 s on 16 vCPUs (AMD EPYC)."]}}